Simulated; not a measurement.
{"formula": "VFe6Al5", "space_group": "C2/m", "property": "Bader charges", "method": {"name": "r²SCAN, with Bader's analysis of the density", "program": "our DFT code", "known_error": "In our tests on over 100 crystals, our DFT code's and VASP's mean charges of an element differed by 0.01 e in the median, and by about 0.3 e at most, in perchlorates, where our DFT code's match a calculation with all the electrons."}, "notes": ["Sites are numbered by element in the order of the structure's list, and are given only where an element's atoms differ by 0.05 e or more.", "A Bader charge is not an oxidation state: in a salt it's usually smaller, and in an alloy it also counts how the atoms share the space.", "Our own script averages the atoms' charges, and gives any maximum of the density on a bond between two like atoms of a non-metal or metalloid to those atoms.", "Electrons between the atoms, as in an electride, count as an atom's unless the density has a maximum there.", "The remaining notes are on the crystal's structure and ground state.", "r²SCAN puts the magnetic metals Cr, Fe and Co too low in energy beside many of their compounds, so one that has been made can seem unstable, most of all where that element is among its competing phases.", "r²SCAN can give a metal moments that are too large, or that the real one lacks, and can choose the wrong order."], "caution": "The crystal's structure or ground state is in some doubt; see the notes after the results.", "structure": {"cell": {"a": 12.783, "b": 5.837, "c": 4.066, "beta": 105.82}, "sites": [["V", "2a", 0, 0, 0], ["Fe", "4h", 0, 0.2447, 0.5], ["Fe", "8j", 0.1721, 0.2476, 0.139], ["Al", "2b", 0, 0.5, 0], ["Al", "4i", 0.1614, 0, 0.636], ["Al", "4i", 0.3391, 0, 0.3659]], "relaxed_in": "r²SCAN", "starting_structure": "a calculated one from the Alexandria database"}, "values": {"mean_charges_e": {"V": 0.93, "Fe": -1.51, "Al": 1.63}, "charges_of_unlike_sites_e": {"Fe1": -1.74, "Fe2": -1.4, "Al1": 1.51, "Al2": 1.68, "Al3": 1.64}, "mean_basin_volumes_Å3": {"V": 10.1, "Fe": 17.2, "Al": 6.6}}, "ground_state": {"method": "r²SCAN", "program": "our DFT code", "energy_above_hull_meV_per_atom": 72, "magnetic_order": "antiferromagnetic"}, "notes_on_the_results": {"notes": ["The remaining notes are on the crystal's structure and ground state.", "The crystal's relaxation began in space group Immm with 12 atoms in the primitive cell, and didn't keep that symmetry.", "Against the structure on which the magnetic orders were first compared, the lowest one's relaxation strains the crystal by up to 2.4% and shifts atoms by up to 0.13 Å."]}, "run_times": {"this_property": ["Our DFT code, r²SCAN single point with Bader charges (24 atoms, 288 k-points, spin-polarised): 89 s on 16 vCPUs (AMD EPYC)."]}}